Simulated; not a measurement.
{"formula": "SrZnIn", "space_group": "P6_3/mmc", "property": "optical response and colour of a metal", "method": {"name": "r²SCAN", "program": "dft", "known_error": "In our tests on 21 metals, its reflectance near 633 nm missed the measured one by 4 percentage points in the median, but by 19 to 28 in copper, TiN and AuAl₂, and in an earlier test by 38 in VN."}, "notes": ["The spectrum is that of independent particles, without local fields or spin–orbit coupling. The free electrons' damping isn't calculated, but taken as 0.1 eV. The transitions between bands are smeared by 0.1 eV, and their lifetimes, which would smooth peaks and dips, are left out.", "A reflectance is a flat surface's at normal incidence, and the colour is that of its mirror reflection in daylight. They and ε are means over polarisations. The film is free-standing and has that mean ε, and the sunlight is AM1.5G. The sphere is far smaller than the wavelength, and a value for a range is a mean over photon energy. The dip is the lowest clear local minimum from 390 to 750 nm, and its place is only rough.", "The lowest plasmon is taken as the first energy at which ε₁ rises through zero with an ε₂ under 2, or under 5 if that zero is sharp. The strongest peak of energy loss can lie far higher. Over 8 eV ε₁ often grazes zero, so the plasmon can be many eV wide, and another zero could have counted. Its energy hasn't been tested against measurement."], "values": {"unscreened_plasma_energy_of_free_electrons_eV": 4.81, "least_unscreened_plasma_energy_over_polarisations_eV": 4.03, "polarisation_of_plasmon_and_onset": "along c", "lowest_plasmon_eV": 10.81, "interband_onset_eV": null, "reflectance_percent": {"450 nm": 31, "550 nm": 56, "633 nm": 68, "650 nm": 69}, "permittivity_at_633_nm": {"ε1": -11, "ε2": 12}, "dip_in_reflectance": {"wavelength_nm": 440, "reflectance_percent": 31}, "interband_ε2": {"0.5 eV": 20, "0.75 eV": 15, "1 eV": 23, "1.25 eV": 25, "1.5 eV": 20, "2 eV": 11, "3 eV": 9.2, "5 eV": 4.0}, "plasmonic_quality_−ε1/ε2_at_633_nm": 0.9, "colour_CIELAB": {"L*": 80, "a*": 2, "b*": 26, "C*": 27}, "sunlight_absorbed_by_an_opaque_piece_percent": 38, "daylight_through_a_10_nm_film_percent": 46, "width_of_hyperbolic_range_eV": 0.0, "absorption_of_a_small_sphere_in_water_um2_per_um3": {"400 to 700 nm": 30, "700 to 1350 nm": 5.3}, "mean_interband_ε2_from_800_to_2500_nm": 20}, "structure": {"cell": {"a": 4.805, "c": 8.262}, "sites": [["Sr", "2a", 0, 0, 0], ["Zn", "2c", "1/3", "2/3", 0.25], ["In", "2d", "1/3", "2/3", 0.75]], "relaxed_in": "r²SCAN", "starting_structure": "a calculated one from the Alexandria database"}, "ground_state": {"method": "r²SCAN", "program": "dft", "energy_above_hull_meV_per_atom": 30, "magnetic_order": "none"}, "notes_on_the_results": {"notes": ["The free electrons' plasma energy is 4.81 eV (4.0 across c and 6.1 along c). The plasmon is given for light polarised along c, where the crystal conducts best. That polarisation's ε₁ first rises through zero at 2.39 eV, but with an ε₂ of 4.1 that is too damped to count as a plasmon. With such a loss a zero counts only if its width is under a fifth of its energy, and this one's width is 1.23 eV. The lowest zero that is sharp, or has little loss, is the plasmon at 10.81 eV.", "Up to 8 eV, the mean ε₂ of the transitions between bands has local peaks of 27 at 1.2 eV and 12 at 3.2 eV. For light polarised along c, the ε₂ of the transitions between bands is already over 1 at 0.3 eV, the lowest energy that is looked at, so no onset is given. A clear window, in which it stays under 1 just above the plasmon, is looked for only where the plasmon lies under 5 eV.", "At 633 nm, depending on the polarisation, it reflects 71% across c and 64% along c, a contrast of 7 points.", "Between 0.5 and 5 eV, a small sphere of it in water absorbs with its most prominent peak at 2.48 eV, where its cross-section for each volume is 43 μm² per μm³ and ε is −3.5 + 5.5i for the polarisation that absorbs most. By 5 eV that cross-section has risen further, to 111. The sphere's plasmon needs ε₁ near −3.5 and a small ε₂.", "From 4.49 eV to 5.28 eV, ε₁ is negative for one polarisation and positive for another, and that is the widest of several such stretches. But to count as hyperbolic it has to be larger in size than ε₂ in both, and no such range is 0.05 eV wide. Within that stretch it comes nearest at 4.80 eV, where ε is −3.9 + 4.3i across c and 1.3 + 3.9i along c.", "The remaining notes are on the crystal's structure and ground state.", "Another structure of this formula, one from OQMD in space group Pnma, lies 26 meV per atom below the crystal."]}, "run_times": {"this_property": ["r²SCAN single point with independent-particle optics (6 atoms, 486 k-points, 92 bands, k·p interpolation between the k-points): 86 s on 4 vCPUs (Intel Xeon)."]}}